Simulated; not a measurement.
{"material": "amorphous SiO₂/largely crystalline HfO₂ with an oxide layer of 75% B and 25% Pm", "family": "dipole layers between amorphous silica and largely crystalline hafnia", "design": {"dopant": "B", "codopant": "Pm", "share": 25}, "added_cations_1e14_per_cm2": {"B": 5.44, "Pm": 1.81}, "method": "Learned potentials made this structure. NEP89 quenched the two films, and PET-MAD relaxed them, and then, with every mass set to 25 u, melted the middle of the stack at 5000 K, held it at 3200 K for 4.5 ps, cooled it to 1400 K in 9 ps and then to 100 K, and relaxed it. r²SCAN in our DFT code at 500 eV (PAW, Γ point, dipole correction) then relaxed it for up to 12 steps, towards 0.12 eV/Å. Atoms tagged 0 stayed where the potentials put them, and those tagged 2 moved as one body. The undoped stacks' and crystalline oxides' values were calculated beforehand in our DFT code, with the same PAW files. A threshold shift is the vacuum step of a blank, which is the same stack with a layer of HfO₂, less this stack's. The learned potential is poor for open 4f shells, so it melted La in place of Pm, and only the DFT relaxation tells the two apart. There Pm is trivalent, with its 4f electrons held in the core, so their levels are left out of the gap.", "check_against_measurements": "This method missed its check: for six elements, differences between mean shifts were 0.32 V off, where 0.25 was allowed and predicting no change gives 0.44. That supports a large change's direction, and not its size. The other quantities are unchecked. No measured shift was compared for B. No measured shift was compared for Pm.", "limits": "There is no silicon channel, gate metal or fixed charge, and the layer was put at the interface by hand. The potentials have no explicit long-range electrostatics. PET-MAD's energies favour large dipoles more than r²SCAN's do, so it probably exaggerates differences between layers. The slab's free faces can set its gap. The melt's height is fixed by an assumed volume for each oxide, which the added thickness mostly repeats.", "note": "This is one small glass. Its step scatters from glass to glass by 0.6 to 1.2 V, depending on the layer, so only the mean of many is a prediction. A state's shares are as our DFT code divides it among the atoms, and another division would give other shares.", "caution": "Some of these results are doubtful; see the notes after them.", "zero_of_the_shifts": "The blank only adds HfO₂ to HfO₂, which should shift nothing, yet its vacuum step lies 0.26 ± 0.05 V from that of the stack with no layer, for an unknown cause. So the zero of these shifts is unsure by about that much, and those from the blank were mostly more negative than the measured ones.", "threshold_shift_of_all_cells_V": {"mean": -0.311, "standard_error": 0.077, "cells": 128, "mean_from_the_stack_with_no_layer": -0.047}, "r2SCAN": {"vacuum_step_hafnia_less_silica_eV": -1.302, "slab_gap_eV": 4.353, "highest_filled_state_shares": {"O": 0.95, "Si": 0.0, "Hf": 0.05, "B": 0.0, "Pm": 0.0}, "lowest_empty_state_shares": {"O": 0.39, "Si": 0.0, "Hf": 0.61, "B": 0.0, "Pm": 0.0}, "threshold_shift_V": -0.068, "largest_force_left_eV_per_angstrom": 0.665, "dopants": {"B": {"effective_coordination_number": 2.93, "oxygen_bond_angstrom": 1.368, "share_of_its_oxygens_on_Si": 0.44, "share_of_its_oxygens_on_Hf": 0.5}, "Pm": {"effective_coordination_number": 5.86, "oxygen_bond_angstrom": 2.369, "share_of_its_oxygens_on_Si": 0.09, "share_of_its_oxygens_on_Hf": 0.82}}, "Si_O_Si_bridges": 43, "oxygens_on_one_Si": 10, "O_O_bonds": 0}, "structure_from_the_learned_potentials": {"cell_angstrom": [10.5, 10.5, 29.0], "elements": "O O Si O O O O Si Si O O Si O O O Si O O Si Si Si O O Si O O O Si O O Si Si O O O O O Si Si O O O Si Si O O Si O O Si O O O O O O O O O Si O Si Si O O O O Si Si O O Si Hf O O O Hf Hf O O O Hf O Hf O Hf Hf O O Hf Hf O O O O Hf O O O O Hf Hf O Hf Hf O O O O O O O O O Hf Hf Hf Hf O O O O O Hf O O Hf O O O O Hf O O O Hf Hf O O O Hf O O O O B O B O B B O Pm B O O O O B Pm O O O O", "tags": "10001011101011000110110111110011001110110101000100010101111001010000100011221212111121222222212221121212211211221112122212211111111212221122122111111111111111111111", "positions_angstrom": [[9.503, 2.55, 10.673], [0.514, 7.755, 8.091], [7.578, 5.099, 6.13], [5.448, 2.96, 7.484], [2.143, 7.703, 11.957], [6.96, 9.418, 5.912], [10.159, 7.538, 12.136], [7.937, 2.327, 11.028], [2.529, 0.628, 9.386], [1.35, 4.02, 5.545], [1.137, 9.35, 13.749], [0.034, 3.964, 6.53], [1.231, 1.563, 9.333], [3.11, 9.608, 15.071], [3.249, 5.728, 5.775], [6.077, 6.374, 8.383], [7.47, 6.648, 5.556], [9.903, 6.095, 9.906], [10.282, 1.262, 10.046], [3.808, 7.034, 6.54], [5.913, 4.336, 10.484], [7.09, 3.308, 10.054], [5.039, 7.69, 5.711], [5.36, 8.321, 11.292], [1.164, 6.823, 14.269], [7.688, 0.746, 10.646], [5.277, 1.013, 10.842], [7.428, 6.863, 12.979], [6.71, 7.757, 7.816], [0.316, 5.029, 7.721], [6.37, 0.206, 9.862], [1.642, 4.146, 12.479], [4.504, 6.445, 7.914], [2.979, 3.756, 7.616], [7.536, 2.645, 12.566], [2.821, 0.169, 10.933], [8.271, 5.786, 12.083], [4.164, 3.02, 8.441], [9.785, 6.06, 11.525], [6.756, 7.886, 11.968], [4.05, 3.232, 5.293], [1.978, 6.249, 9.635], [5.555, 2.891, 5.877], [0.965, 7.852, 13.037], [9.461, 0.794, 8.724], [3.743, 1.508, 8.849], [9.966, 0.881, 7.194], [5.867, 9.166, 10.0], [0.534, 10.145, 6.881], [2.902, 4.169, 6.025], [2.411, 9.718, 8.621], [6.222, 5.851, 9.917], [6.595, 4.036, 5.365], [5.793, 4.248, 12.102], [0.008, 2.388, 6.917], [4.682, 9.386, 12.315], [5.839, 3.678, 17.358], [4.29, 7.176, 10.858], [1.511, 5.679, 16.31], [0.559, 6.25, 8.732], [9.084, 4.483, 5.964], [4.196, 0.365, 11.866], [1.488, 8.949, 7.535], [4.528, 3.864, 9.77], [8.576, 0.774, 6.384], [6.12, 1.372, 5.702], [6.996, 5.216, 7.665], [7.029, 0.372, 6.638], [2.798, 6.538, 11.034], [2.605, 8.134, 6.649], [6.599, 0.377, 8.263], [6.583, 7.89, 6.192], [1.62, 9.188, 18.158], [0.7, 3.468, 18.706], [6.514, 5.555, 23.699], [1.595, 0.307, 21.893], [6.882, 9.21, 18.204], [2.706, 9.054, 22.175], [5.351, 8.886, 19.498], [9.371, 3.805, 21.695], [3.161, 0.144, 17.781], [1.823, 5.364, 18.299], [1.086, 9.161, 16.209], [2.098, 2.18, 18.132], [4.071, 2.057, 23.664], [1.465, 0.903, 12.601], [0.119, 0.303, 23.28], [4.125, 0.307, 21.699], [9.32, 2.056, 23.655], [2.708, 2.056, 22.184], [7.956, 5.554, 22.171], [9.318, 5.559, 23.651], [6.515, 9.05, 23.7], [3.039, 1.813, 19.892], [1.262, 2.055, 23.707], [5.37, 0.301, 23.284], [4.122, 3.804, 21.7], [5.393, 5.929, 16.14], [8.354, 0.076, 17.855], [6.841, 3.802, 21.892], [4.034, 7.25, 19.613], [5.369, 7.302, 23.278], [1.603, 2.711, 11.784], [5.369, 3.803, 23.285], [7.957, 2.054, 22.177], [8.344, 4.032, 17.835], [2.767, 5.704, 20.077], [1.592, 3.805, 21.894], [5.19, 1.562, 15.688], [2.847, 9.186, 19.997], [9.369, 7.303, 21.688], [6.842, 0.303, 21.89], [8.098, 5.507, 20.05], [5.434, 6.088, 19.021], [6.746, 5.402, 17.779], [0.117, 3.804, 23.283], [4.52, 10.377, 16.24], [2.706, 5.556, 22.178], [1.261, 5.557, 23.701], [9.373, 0.308, 21.693], [0.698, 0.641, 18.567], [4.12, 7.302, 21.694], [6.514, 2.051, 23.704], [4.271, 0.203, 19.612], [8.645, 2.056, 19.91], [10.486, 5.845, 19.098], [9.468, 0.22, 19.499], [6.17, 6.363, 13.892], [2.621, 7.388, 18.104], [8.491, 7.427, 14.11], [0.103, 0.267, 11.278], [0.117, 7.304, 23.275], [8.131, 9.131, 20.058], [1.588, 7.305, 21.883], [4.072, 9.052, 23.65], [7.956, 9.053, 22.17], [9.389, 3.955, 19.494], [3.101, 3.914, 17.804], [6.84, 7.304, 21.882], [1.263, 9.051, 23.7], [9.156, 7.258, 19.57], [9.321, 9.055, 23.645], [4.07, 5.557, 23.655], [5.983, 9.102, 16.435], [9.89, 6.545, 15.87], [6.329, 6.114, 15.21], [3.508, 1.132, 13.079], [1.79, 9.37, 15.081], [7.633, 6.0, 15.766], [8.719, 6.701, 15.24], [0.717, 6.36, 15.489], [0.703, 1.72, 14.224], [7.215, 2.07, 16.838], [1.539, 2.603, 14.815], [7.813, 7.372, 18.073], [2.805, 5.161, 11.929], [1.942, 3.786, 14.104], [5.723, 0.617, 18.262], [6.541, 3.51, 13.051], [4.238, 3.798, 15.599], [0.001, 8.751, 19.189], [6.31, 3.618, 14.358], [0.244, 4.949, 12.221], [2.144, 2.32, 16.002]]}, "structure_after_r2SCAN": {"cell_angstrom": [10.5, 10.5, 29.0], "elements": "O O Si O O O O Si Si O O Si O O O Si O O Si Si Si O O Si O O O Si O O Si Si O O O O O Si Si O O O Si Si O O Si O O Si O O O O O O O O O Si O Si Si O O O O Si Si O O Si Hf O O O Hf Hf O O O Hf O Hf O Hf Hf O O Hf Hf O O O O Hf O O O O Hf Hf O Hf Hf O O O O O O O O O Hf Hf Hf Hf O O O O O Hf O O Hf O O O O Hf O O O Hf Hf O O O Hf O O O O B O B O B B O Pm B O O O O B Pm O O O O", "tags": "10001011101011000110110111110011001110110101000100010101111001010000100011221212111121222222212221121212211211221112122212211111111212221122122111111111111111111111", "positions_angstrom": [[9.489, 2.587, 10.604], [0.514, 7.755, 8.091], [7.578, 5.099, 6.13], [5.448, 2.96, 7.484], [1.945, 7.861, 11.949], [6.96, 9.418, 5.912], [9.926, 7.644, 11.86], [7.933, 2.335, 10.989], [2.524, 0.636, 9.383], [1.35, 4.02, 5.545], [0.58, 9.523, 13.577], [0.034, 3.964, 6.53], [1.242, 1.594, 9.296], [2.2, 10.466, 14.924], [3.249, 5.728, 5.775], [6.077, 6.374, 8.383], [7.47, 6.648, 5.556], [9.774, 6.107, 9.752], [10.299, 1.305, 10.02], [3.808, 7.034, 6.54], [5.887, 4.328, 10.502], [7.068, 3.317, 10.032], [5.039, 7.69, 5.711], [5.272, 8.423, 11.247], [0.709, 7.024, 14.116], [7.676, 0.747, 10.63], [5.286, 1.103, 10.844], [7.291, 6.91, 12.8], [6.71, 7.757, 7.816], [0.316, 5.029, 7.721], [6.336, 0.254, 9.851], [1.516, 4.294, 12.374], [4.504, 6.445, 7.914], [2.979, 3.756, 7.616], [7.578, 2.654, 12.53], [2.822, 0.234, 10.943], [8.137, 5.801, 11.959], [4.164, 3.02, 8.441], [9.619, 6.116, 11.352], [6.729, 7.979, 11.773], [4.05, 3.232, 5.293], [1.914, 6.294, 9.683], [5.555, 2.891, 5.877], [0.622, 8.035, 12.865], [9.461, 0.794, 8.724], [3.743, 1.508, 8.849], [9.966, 0.881, 7.194], [5.69, 9.262, 9.928], [0.534, 10.145, 6.881], [2.902, 4.169, 6.025], [2.411, 9.718, 8.621], [6.157, 5.854, 9.924], [6.595, 4.036, 5.365], [5.808, 4.226, 12.124], [0.008, 2.388, 6.917], [4.672, 9.476, 12.326], [5.024, 4.432, 17.336], [4.174, 7.291, 10.882], [1.241, 6.108, 16.188], [0.559, 6.25, 8.732], [9.084, 4.483, 5.964], [4.204, 0.458, 11.859], [1.488, 8.949, 7.535], [4.505, 3.85, 9.786], [8.576, 0.774, 6.384], [6.12, 1.372, 5.702], [6.996, 5.216, 7.665], [7.029, 0.372, 6.638], [2.683, 6.69, 11.079], [2.605, 8.134, 6.649], [6.599, 0.377, 8.263], [6.583, 7.89, 6.192], [0.75, 9.856, 17.989], [-0.181, 4.158, 18.6], [5.645, 6.252, 23.517], [0.726, 1.004, 21.711], [5.993, 9.97, 17.886], [1.837, 9.751, 21.993], [4.48, 9.589, 19.208], [8.502, 4.503, 21.512], [2.276, 0.805, 17.636], [0.936, 6.005, 18.26], [0.278, 9.562, 16.031], [1.195, 2.811, 18.081], [3.202, 2.754, 23.481], [1.481, 1.039, 12.643], [-0.75, 1.001, 23.098], [3.256, 1.005, 21.517], [8.451, 2.754, 23.472], [1.84, 2.754, 22.002], [7.086, 6.252, 21.989], [8.449, 6.257, 23.468], [5.646, 9.747, 23.517], [2.15, 2.447, 19.79], [0.393, 2.752, 23.525], [4.501, 0.999, 23.102], [3.253, 4.501, 21.518], [4.881, 6.504, 15.806], [7.439, 0.875, 17.649], [5.972, 4.5, 21.71], [3.166, 7.972, 19.428], [4.5, 7.999, 23.095], [1.639, 2.827, 11.763], [4.5, 4.5, 23.103], [7.088, 2.751, 21.995], [7.548, 4.603, 17.651], [1.923, 6.398, 19.925], [0.723, 4.502, 21.712], [4.206, 2.58, 15.581], [1.983, 9.873, 19.821], [8.5, 8.001, 21.506], [5.973, 1.001, 21.708], [7.15, 6.2, 19.784], [4.515, 6.855, 18.68], [6.015, 6.082, 17.696], [-0.752, 4.502, 23.1], [3.652, 11.316, 16.029], [1.836, 6.254, 21.995], [0.392, 6.255, 23.519], [8.504, 1.006, 21.51], [-0.208, 1.306, 18.405], [3.251, 8.0, 21.511], [5.645, 2.748, 23.521], [3.42, 0.881, 19.422], [7.746, 2.745, 19.795], [9.588, 6.542, 18.979], [8.538, 0.927, 19.31], [5.962, 6.487, 13.65], [1.698, 8.045, 17.978], [8.313, 7.493, 13.944], [0.157, 0.369, 11.277], [-0.752, 8.002, 23.092], [7.226, 9.848, 19.854], [0.719, 8.002, 21.7], [3.203, 9.75, 23.468], [7.086, 9.751, 21.987], [8.504, 4.623, 19.335], [2.274, 4.523, 17.92], [5.97, 8.001, 21.7], [0.394, 9.749, 23.517], [8.252, 7.993, 19.379], [8.452, 9.753, 23.463], [3.201, 6.255, 23.473], [5.146, 10.051, 16.1], [9.523, 6.686, 15.836], [5.942, 6.501, 15.001], [3.54, 1.237, 13.073], [0.996, 9.828, 14.936], [7.17, 6.483, 15.723], [8.367, 6.907, 15.169], [0.333, 6.636, 15.36], [0.446, 1.972, 14.062], [6.362, 2.854, 16.544], [1.072, 2.963, 14.714], [6.963, 8.135, 17.834], [2.713, 5.33, 11.981], [1.59, 4.095, 14.031], [4.793, 1.348, 18.008], [6.623, 3.53, 13.067], [3.278, 4.681, 15.897], [-0.902, 9.444, 18.98], [6.53, 3.682, 14.388], [0.129, 5.049, 12.015], [1.377, 2.914, 16.034]]}, "notes_on_the_results": {"known_limit": "Where our DFT code holds a lanthanide's 4f shell in the core, it uses pslibrary's PAW files with an added f projector. That projector was set by agreement with VASP, so a repeat in VASP isn't wholly independent. "}, "run_times": ["melt and quench of 2 cells with the learned potential PET-MAD, 64 runs (164 atoms): 3,337 to 7,454 s each on 4 vCPUs (AMD EPYC).", "r²SCAN relaxation in our DFT code, 128 runs (164 atoms): 127 to 736 s each on 16 vCPUs (AMD EPYC, Intel Xeon).", "HSE06 single point in our DFT code, 4 runs (164 atoms): 388 to 731 s each on 16 vCPUs (AMD EPYC, Intel Xeon)."]}